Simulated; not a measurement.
{"formula": "Pt(SO4)2", "space_group": "C2/m", "property": "refractive index and optical absorption", "method": {"name": "r²SCAN+rVV10 by independent particles, moved to HSE06's gap, without excitons, local fields, phonons or spin–orbit coupling", "program": "dft", "known_error": "In our tests on 54 crystals with direct gaps over 1.2 eV, it missed the refractive index measured below the gap by 3% on average, while Abbe numbers were about a quarter too high, and absorption near the edge was often only half the measured."}, "notes": ["Local fields would lower the index and the absorption most for light polarised perpendicular to its chains. If p, d or f levels of Pt form a band edge, spin–orbit coupling mixes them, which can brighten a weak or forbidden transition, though not one that parity forbids, and can shrink the spread between polarisations.", "If this gap lies between the filled and the empty d levels of Pt, excitations within that shell can absorb light far below it.", "The onsets share the error of HSE06's gap. We have no test on such crystals, and in our tests on nine compounds of Pd, Pt or Ir without moments, none an oxide, fluoride or chloride, HSE06 missed the measured gap by 0.3 eV on average, either way.", "Coordinates of k are in the reciprocal axes of the conventional cell.", "The remaining notes are on the crystal's structure and ground state.", "In our tests on compounds of Rh, Ir, Pd, Pt or Au with oxygen or a halogen, the gap in r²SCAN+rVV10 was typically 30 to 50% narrower than HSE06's, which may itself be too wide."], "caution": "Some of these results are doubtful; see the notes after them.", "structure": {"cell": {"a": 9.608, "b": 6.564, "c": 4.546, "beta": 100.89}, "sites": [["Pt", "2a", 0, 0, 0], ["S", "4i", 0.1972, 0, 0.6567], ["O", "4i", 0.1746, 0, 0.3194], ["O", "4i", 0.3455, 0, 0.7639], ["O", "8j", 0.115, 0.1759, 0.765]], "relaxed_in": "r²SCAN+rVV10", "starting_structure": "a calculated one from the Alexandria database"}, "values": {"refractive_index_at_long_wavelengths": 1.93, "electronic_permittivity": 3.74, "refractive_index_at_589_nm": 2.0, "refractive_index_at_589_nm_by_polarisation": {"along b": 1.7, "at 47° from a": 2.11, "at 36° from c": 2.15}, "birefringence_at_long_wavelengths": 0.399, "birefringence_at_589_nm": 0.455, "abbe_number": 19, "onset_of_direct_absorption_at_1_per_μm_eV": 3.93, "onset_above_band_gap_eV": 0.3, "onset_of_direct_absorption_at_10_per_μm_eV": 4.09, "direct_absorption_at_589_nm_per_μm": 0, "efficiency_of_an_ideal_solar_cell_0.5_μm_thick_by_direct_absorption_percent": 0.1}, "ground_state": {"method": "r²SCAN+rVV10", "program": "dft", "energy_above_hull_meV_per_atom": 0, "magnetic_order": "none"}, "notes_on_the_results": {"notes": ["Every transition is moved up by 1.37 eV, which makes the least direct gap 3.79 eV, as in HSE06. The band gap in HSE06 is 3.63 eV, and without phonons nothing is absorbed between the two.", "The transition across r²SCAN+rVV10's least direct gap, at the zone-boundary point k = (1, 0, −0.5), is forbidden or nearly so: its Kane energy 2|p|²/m is under 0.01 eV. The first transition at that point whose mean Kane energy is 1 eV or more lies 0.85 eV higher.", "Some polarisation reaches 1 per μm at 3.88 eV, and at 4.10 eV all of them do, a spread of 0.22 eV. The first polarisation lies at 25° from c and the last along b, 90° apart.", "Up to 11 eV, the mean ε₂, smoothed, has 6 peaks, of which the lowest in energy and the most prominent are 3.7 at 4.8 eV, 6.0 at 5.5 eV, 1.7 at 7.5 eV and 2.6 at 8.3 eV.", "Spin–orbit coupling, which is left out, widens the least direct gap by 0.07 eV, and may move the onsets by as much.", "The remaining notes are on the crystal's structure and ground state.", "Learned potentials relaxed some other structures of this formula and put them higher, and DFT didn't calculate them, so one may still be lower."]}, "run_times": {"this_property": ["HSE06 single point (11 atoms, 64 k-points): 12 s on 16 vCPUs (AMD EPYC).", "r²SCAN+rVV10 single point with independent-particle optics, 2 runs (11 atoms, 126 k-points): 20 s (1 k-point for the optics, 21 empty bands) and 4.5 min (37 empty bands) on 4 vCPUs (AMD EPYC).", "Together these used 22 vCPU-minutes."]}}